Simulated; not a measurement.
{"formula": "BiIn3Te6", "space_group": "P2_1/m", "property": "point defect", "of": {"defect": "In on Bi's site"}, "method": {"name": "r²SCAN+rVV10 supercell at one k-point, searched from several starting structures in PBEsol, corrected for its size, and set against HSE06's band edges", "program": "VASP 6.6.1, with our DFT code for the band edges and the permittivity, and pydefect 0.10.1 for the correction", "known_error": "This sort of defect wasn't checked systematically, but donors' levels deeper than 0.1 eV were 0.4 eV from measured ones on average, and anion vacancies' 0.6 eV; formation energies were 0.5 eV off for Schottky and Frenkel pairs, nearly all in halides, and a like calculation of neutral oxygen vacancies was 0.8 eV off; those tests had no host whose gap r²SCAN closes."}, "notes": ["Only the nearest neighbours are listed, so longer bonds may be left out.", "The remaining notes are on the crystal's structure and ground state.", "Without spin–orbit coupling, the gap in r²SCAN+rVV10 of a compound of Pb, Bi or Po can be far wider than the real one, as it is in PbTe and Bi₂Te₃."], "caution": "Some of these results are doubtful; see the notes after them.", "values": {"host_band_gap_eV": 0.24, "stable_charges": [0, -1, -2], "further_charges_may_be_stable": true, "transition_levels": [{"charges": "0/-1", "above_valence_band_eV": null, "below_conduction_band_eV": null}, {"charges": "-1/-2", "above_valence_band_eV": 0.01, "below_conduction_band_eV": 0.23}], "formation_energy_with_fermi_level_at_valence_band_top_eV": {"0": null, "-1": 0.61, "-2": 0.62}, "formation_energy_with_fermi_level_in_mid_gap_eV": 0.38, "unpaired_electrons": {"-1": 1, "-2": 0}}, "structure": {"cell": {"a": 12.458, "b": 4.265, "c": 13.889, "beta": 116.92}, "sites": [["Bi", "2e", 0.2268, 0.25, 0.2398], ["In", "2e", 0.2086, 0.25, 0.9373], ["In", "2e", 0.4576, 0.25, 0.6641], ["In", "2e", 0.8454, 0.25, 0.3108], ["Te", "2e", 0.0066, 0.25, 0.7225], ["Te", "2e", 0.2067, 0.25, 0.5665], ["Te", "2e", 0.4352, 0.25, 0.1875], ["Te", "2e", 0.6366, 0.25, 0.5903], ["Te", "2e", 0.6503, 0.25, 0.1016], ["Te", "2e", 0.8723, 0.25, 0.961]], "relaxed_in": "r²SCAN+rVV10", "starting_structure": "a calculated one from the Alexandria database"}, "ground_state": {"method": "r²SCAN+rVV10", "program": "our DFT code", "energy_above_hull_meV_per_atom": 69, "magnetic_order": "none"}, "notes_on_the_results": {"notes": ["Charges from 0 to −2 were calculated, in a supercell of 60 atoms whose images lie 12.5 Å apart. There, at one mean-value k-point, away from Γ, VASP relaxed ten defect structures with PBEsol, and then, with r²SCAN+rVV10, the best at each charge that the defect held. A relaxation stops, often at its first step in the second functional, once it is predicted to gain under 4 meV more in the first or 8 meV in the second, and that gain is counted. One that runs out of steps may have up to 50 meV left. The size correction (after Kumagai and Oba) uses a static permittivity of 19 to 107 by axis, from our DFT code's perturbation theory with r²SCAN. That functional gives this crystal a direct gap of only 0.51 eV, so the permittivity is a rough one, from a coarse k-mesh that avoids the points of high symmetry.", "Aligned by the mean electrostatic potential, HSE06's valence-band top lies 0.12 eV below r²SCAN+rVV10's, and its conduction-band bottom 0.07 eV above r²SCAN+rVV10's, whose gap is 0.05 eV with the supercell's settings. Spin–orbit coupling is left out, and may narrow that gap by up to about 1 eV. Unless it is said below, a deep level stays put while those edges move, so its depth changes by that edge's shift.", "The level (0/−1) isn't given: a further hole may well be held like the one before it, but this method can't show how deeply. It isn't known whether the defect can turn positive. At a charge of −1 the hole has a wide orbital made of the band's own states, so that hole's energy is counted from the valence-band top, and moves with it from r²SCAN to HSE06.", "At a charge of −2, it has 7 Te at 3.13 to 3.66 Å, where Bi had 7 Te at 3.00 to 3.83 Å. At a charge of −1, with one unpaired electron and 71% of the atoms' spin on six Te, it has 7 Te at 3.16 to 3.61 Å, where Bi had 5 Te at 3.00 to 3.28 Å.", "These energies put the crystal 69 meV per atom above its competing phases of other formulas, so it is taken as level with them, which narrows the chemical potentials' range or fixes them.", "That near the conduction-band bottom, and at so high a charge, (−1/−2) may not lie in the gap at all, given the error of the correction for the cell's size. Not every starting structure settled in the search for a distortion that traps a hole at a charge of −2, so a lower state at a charge of −1 may have been missed.", "These further numbers aren't settled. By r²SCAN+rVV10's own states, at 0, −1 and −2, (0/−1) lies 0.02 eV inside the valence band. A carrier in a wide orbital is counted from its band edge there, and moves with it from r²SCAN to HSE06. The energy of so spread a hole depends on the cell. At its one k-point, the perfect crystal's highest filled level lies 0.09 eV below the valence-band top.", "These numbers aren't settled, and are only for information. With the Fermi level at the valence-band top, the formation energy came out at 0.60 eV or less at a charge of 0. A bound isn't a run's energy, but that of the next charge with a weakly bound carrier added.", "No growth is in equilibrium with so unstable a crystal. Its own atoms' chemical potentials are on average 0.07 eV higher than those that are used, and one element's may be many times that, which would shift the formation energies, but not the levels.", "The remaining notes are on the crystal's structure and ground state.", "Spin–orbit coupling takes the ground state's density of states at the Fermi level from 0.00 to 0.02 per eV per atom."]}, "run_times": {"this_property": ["Our DFT code, r²SCAN single point (20 atoms, 18 k-points): 22 s on 4 vCPUs (AMD EPYC).", "Our DFT code, r²SCAN single point (20 atoms, 70 k-points): 16 s on 16 vCPUs (AMD EPYC).", "Our DFT code, r²SCAN single point with band energies, 4 runs (20 atoms, 40 k-points): from 16 s (bands at 15 k-points) to 37 s (bands at 83 k-points) on 16 vCPUs (AMD EPYC), summing to 91 s.", "Our DFT code, HSE06 single point with band energies, 5 runs (20 atoms, 18 k-points): from 5.8 min (bands at 10 k-points) to 11 min (bands at 6 k-points) on 32 vCPUs, summing to 41 min.", "Our DFT code, r²SCAN single point with band energies (20 atoms, 48 k-points, bands at 4 k-points): 16 s on 16 vCPUs (AMD EPYC).", "Our DFT code, r²SCAN DFPT permittivity and Born charges with their ground state (20 atoms, 15 k-points): 6.9 min on 16 vCPUs (AMD EPYC).", "Our DFT code, r²SCAN DFPT Γ-point phonons with their ground state (20 atoms, 15 k-points): 40 min on 16 vCPUs (AMD EPYC).", "pydefect, finite-size charge corrections, 8 runs: 2 to 3 s each on 4 vCPUs (AMD EPYC), summing to 20 s.", "Its runs, timed or not, include those on the perfect crystal, and any on an element, but not those behind its hull of competing phases."]}}